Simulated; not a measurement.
{"series": "XPS shifts: pairs of H in oxygen vacancies in amorphous In–Ga oxide (In:Ga = 1:5)", "what_changes": "the site", "about": "These values are gathered from the members' own records, and the series may have further members that aren't given here. A pair of members is compared in the methods that have both. The methods disagree on it if two put it in opposite orders, each by more than any stated margin, and it's otherwise too close to tell if one is within that margin. Signs are counted likewise. A percentage is null where the mean size is within the margin. Agreement between methods doesn't show that they're right.", "quantities": [{"quantity": "the change from the perfect film in the mean initial-state shift of the O within 4 Å of the defect at charge 0, in eV", "methods_and_checks": ["Plane-wave PAW DFT in VASP 6.6.1, with the potentials In_d, Ga_d_GW, Zn, O and H, at 450 eV, in a periodic amorphous cell of about 72 metal atoms, made self-consistent at the one k-point (¼, ¼, ¼). Each run begins with a rough one in PBEsol, which in a charged cell gives a BRMIX warning, as it starts from neutral atoms. Every run is a single point at a structure that r²SCAN relaxed in our DFT code, in a cell that a learned potential had quenched. A defect's structure is a minimum from a search about one site. It needn't be the lowest there, nor its charge the stable one. The cell has one defect for about 100 O, and a uniform background cancels any charge. Its O are matched to the perfect film's by the least movement, which also names any vacant site, and a distance from the defect is from the nearest of that site and its H. r²SCAN and LAK are meta-GGAs, and HSE06 is a screened hybrid. A shift is a core electron's binding energy, as XPS sees it, less its element's mean in the perfect cell. An initial-state shift has no hole, and is that of the depth of r²SCAN's 1s level, for the metals too. A shift with the hole comes from the cost in total energy of taking an electron from one atom's O 1s, In 3d, Ga 2p or Zn 2p shell and out of the cell, while the valence electrons relax, without spin, and the atoms and the other core electrons are held. That cost less the 1s level's depth is set against its mean over eight O, or two atoms of that metal, drawn at random from the perfect cell, and the difference is added to the initial-state shift. A defect's cell is aligned with the perfect one on the levels of the half of the atoms that lie furthest from the defect. The atoms described are any hydroxyl's O, the nearest metal to any H on metal and, where electrons are trapped, the nearby metal or pair of metals whose spheres gain most s electrons in r²SCAN. Beside an H, those must also match the metals that hold the electrons in our DFT code. If that leaves no O or no metal, the most changed one is added, which is that within 4 Å whose 1s level the defect moves most, up or down. In, Ga and Zn count as bonded to O within 2.65, 2.35 and 2.5 Å, and to H within 2.45, 2.2 and 2.25, and H to O within 1.3. An initial-state shift can have the wrong sign beside a defect: in our first 450 or so defects, r²SCAN's hole added 0.4 to 1.0 eV at a hydroxyl, and took 0.3 to 1.0 eV from a metal with trapped electrons, 0.2 ± 0.1 from a hydride's metal and 0.1 ± 0.2 from an O beside a vacancy. Beside a charged defect that was alone, with no free carriers, the shifts would be roughly 0.2 eV higher for each positive charge and lower for each negative one, which can be 100% of them, and that isn't added. The few drawn atoms leave the zero of the shifts with a hole unsure by about 0.04 eV, or 8% of a shift of 0.5 eV. In five defects' cells, a cutoff of 600 eV or four k-points moved r²SCAN's shifts by at most 0.01 eV, or 2% of their mean size. Between gases, such shifts were within about 5% of those of PySCF with all electrons, though each metal had only two or three gases. No larger cell was tried, and no second code has repeated a film. Against hydroxyls' measured O 1s shifts in eight crystalline hydroxides and oxyhydroxides, r²SCAN's were 14% (0.16 eV) off on average, mostly too small, which passes our bar of 25%. LAK's and HSE06's were 12% off. In amorphous InGaZnO₄, ZnGa₂O₄ and ZnAl₂O₄, seven separations of O 1s from a metal's line, less the same in that metal's own oxide, were 92% (0.23 eV) off in r²SCAN, which misses that bar, though the sources themselves scatter by 0.1 to 0.3 eV. The shifts of metal–metal bonds in GaSe and InSe had the right sign and were 33% too small, but are too few for a test. No shift at a vacancy or a hydride was checked."], "members": [{"member": "cell 1, site 81", "r²SCAN": -0.12}, {"member": "cell 2, site 98", "r²SCAN": -0.09}, {"member": "cell 3, site 95", "note": "Its form leaves a lasting rearrangement of the film.", "r²SCAN": -0.11}, {"member": "cell 4, site 140", "r²SCAN": 0.05}, {"member": "cell 5, site 147", "r²SCAN": -0.01}, {"member": "cell 6, site 101", "r²SCAN": -0.01}, {"member": "cell 7, site 94", "r²SCAN": -0.09}, {"member": "cell 8, site 99", "r²SCAN": 0.05}]}, {"quantity": "the change from the perfect film in the number of the cell's O with an initial-state shift of over +0.8 eV at charge 0", "methods_and_checks": ["Plane-wave PAW DFT in VASP 6.6.1, with the potentials In_d, Ga_d_GW, Zn, O and H, at 450 eV, in a periodic amorphous cell of about 72 metal atoms, made self-consistent at the one k-point (¼, ¼, ¼). Each run begins with a rough one in PBEsol, which in a charged cell gives a BRMIX warning, as it starts from neutral atoms. Every run is a single point at a structure that r²SCAN relaxed in our DFT code, in a cell that a learned potential had quenched. A defect's structure is a minimum from a search about one site. It needn't be the lowest there, nor its charge the stable one. The cell has one defect for about 100 O, and a uniform background cancels any charge. Its O are matched to the perfect film's by the least movement, which also names any vacant site, and a distance from the defect is from the nearest of that site and its H. r²SCAN and LAK are meta-GGAs, and HSE06 is a screened hybrid. A shift is a core electron's binding energy, as XPS sees it, less its element's mean in the perfect cell. An initial-state shift has no hole, and is that of the depth of r²SCAN's 1s level, for the metals too. A shift with the hole comes from the cost in total energy of taking an electron from one atom's O 1s, In 3d, Ga 2p or Zn 2p shell and out of the cell, while the valence electrons relax, without spin, and the atoms and the other core electrons are held. That cost less the 1s level's depth is set against its mean over eight O, or two atoms of that metal, drawn at random from the perfect cell, and the difference is added to the initial-state shift. A defect's cell is aligned with the perfect one on the levels of the half of the atoms that lie furthest from the defect. The atoms described are any hydroxyl's O, the nearest metal to any H on metal and, where electrons are trapped, the nearby metal or pair of metals whose spheres gain most s electrons in r²SCAN. Beside an H, those must also match the metals that hold the electrons in our DFT code. If that leaves no O or no metal, the most changed one is added, which is that within 4 Å whose 1s level the defect moves most, up or down. In, Ga and Zn count as bonded to O within 2.65, 2.35 and 2.5 Å, and to H within 2.45, 2.2 and 2.25, and H to O within 1.3. An initial-state shift can have the wrong sign beside a defect: in our first 450 or so defects, r²SCAN's hole added 0.4 to 1.0 eV at a hydroxyl, and took 0.3 to 1.0 eV from a metal with trapped electrons, 0.2 ± 0.1 from a hydride's metal and 0.1 ± 0.2 from an O beside a vacancy. Beside a charged defect that was alone, with no free carriers, the shifts would be roughly 0.2 eV higher for each positive charge and lower for each negative one, which can be 100% of them, and that isn't added. The few drawn atoms leave the zero of the shifts with a hole unsure by about 0.04 eV, or 8% of a shift of 0.5 eV. In five defects' cells, a cutoff of 600 eV or four k-points moved r²SCAN's shifts by at most 0.01 eV, or 2% of their mean size. Between gases, such shifts were within about 5% of those of PySCF with all electrons, though each metal had only two or three gases. No larger cell was tried, and no second code has repeated a film. Against hydroxyls' measured O 1s shifts in eight crystalline hydroxides and oxyhydroxides, r²SCAN's were 14% (0.16 eV) off on average, mostly too small, which passes our bar of 25%. LAK's and HSE06's were 12% off. In amorphous InGaZnO₄, ZnGa₂O₄ and ZnAl₂O₄, seven separations of O 1s from a metal's line, less the same in that metal's own oxide, were 92% (0.23 eV) off in r²SCAN, which misses that bar, though the sources themselves scatter by 0.1 to 0.3 eV. The shifts of metal–metal bonds in GaSe and InSe had the right sign and were 33% too small, but are too few for a test. No shift at a vacancy or a hydride was checked."], "members": [{"member": "cell 1, site 81", "r²SCAN": 1.0}, {"member": "cell 2, site 98", "r²SCAN": 1.0}, {"member": "cell 3, site 95", "note": "Its form leaves a lasting rearrangement of the film.", "r²SCAN": 2.0}, {"member": "cell 4, site 140", "r²SCAN": 1.0}, {"member": "cell 5, site 147", "r²SCAN": 0.0}, {"member": "cell 6, site 101", "r²SCAN": -1.0}, {"member": "cell 7, site 94", "r²SCAN": -4.0}, {"member": "cell 8, site 99", "r²SCAN": 1.0}]}, {"quantity": "the change from the perfect film in the mean initial-state shift of the O other than a hydroxyl's within 4 Å of the defect at charge +2, in eV", "methods_and_checks": ["Plane-wave PAW DFT in VASP 6.6.1, with the potentials In_d, Ga_d_GW, Zn, O and H, at 450 eV, in a periodic amorphous cell of about 72 metal atoms, made self-consistent at the one k-point (¼, ¼, ¼). Each run begins with a rough one in PBEsol, which in a charged cell gives a BRMIX warning, as it starts from neutral atoms. Every run is a single point at a structure that r²SCAN relaxed in our DFT code, in a cell that a learned potential had quenched. A defect's structure is a minimum from a search about one site. It needn't be the lowest there, nor its charge the stable one. The cell has one defect for about 100 O, and a uniform background cancels any charge. Its O are matched to the perfect film's by the least movement, which also names any vacant site, and a distance from the defect is from the nearest of that site and its H. r²SCAN and LAK are meta-GGAs, and HSE06 is a screened hybrid. A shift is a core electron's binding energy, as XPS sees it, less its element's mean in the perfect cell. An initial-state shift has no hole, and is that of the depth of r²SCAN's 1s level, for the metals too. A shift with the hole comes from the cost in total energy of taking an electron from one atom's O 1s, In 3d, Ga 2p or Zn 2p shell and out of the cell, while the valence electrons relax, without spin, and the atoms and the other core electrons are held. That cost less the 1s level's depth is set against its mean over eight O, or two atoms of that metal, drawn at random from the perfect cell, and the difference is added to the initial-state shift. A defect's cell is aligned with the perfect one on the levels of the half of the atoms that lie furthest from the defect. The atoms described are any hydroxyl's O, the nearest metal to any H on metal and, where electrons are trapped, the nearby metal or pair of metals whose spheres gain most s electrons in r²SCAN. Beside an H, those must also match the metals that hold the electrons in our DFT code. If that leaves no O or no metal, the most changed one is added, which is that within 4 Å whose 1s level the defect moves most, up or down. In, Ga and Zn count as bonded to O within 2.65, 2.35 and 2.5 Å, and to H within 2.45, 2.2 and 2.25, and H to O within 1.3. An initial-state shift can have the wrong sign beside a defect: in our first 450 or so defects, r²SCAN's hole added 0.4 to 1.0 eV at a hydroxyl, and took 0.3 to 1.0 eV from a metal with trapped electrons, 0.2 ± 0.1 from a hydride's metal and 0.1 ± 0.2 from an O beside a vacancy. Beside a charged defect that was alone, with no free carriers, the shifts would be roughly 0.2 eV higher for each positive charge and lower for each negative one, which can be 100% of them, and that isn't added. The few drawn atoms leave the zero of the shifts with a hole unsure by about 0.04 eV, or 8% of a shift of 0.5 eV. In five defects' cells, a cutoff of 600 eV or four k-points moved r²SCAN's shifts by at most 0.01 eV, or 2% of their mean size. Between gases, such shifts were within about 5% of those of PySCF with all electrons, though each metal had only two or three gases. No larger cell was tried, and no second code has repeated a film. Against hydroxyls' measured O 1s shifts in eight crystalline hydroxides and oxyhydroxides, r²SCAN's were 14% (0.16 eV) off on average, mostly too small, which passes our bar of 25%. LAK's and HSE06's were 12% off. In amorphous InGaZnO₄, ZnGa₂O₄ and ZnAl₂O₄, seven separations of O 1s from a metal's line, less the same in that metal's own oxide, were 92% (0.23 eV) off in r²SCAN, which misses that bar, though the sources themselves scatter by 0.1 to 0.3 eV. The shifts of metal–metal bonds in GaSe and InSe had the right sign and were 33% too small, but are too few for a test. No shift at a vacancy or a hydride was checked."], "members": [{"member": "cell 1, site 81", "r²SCAN": 0.29}, {"member": "cell 2, site 98", "r²SCAN": 0.15}, {"member": "cell 3, site 95", "note": "Its form leaves a lasting rearrangement of the film.", "r²SCAN": 0.13}, {"member": "cell 4, site 140", "note": "Its form lies over another that a wider search found at its site.", "r²SCAN": 0.25}, {"r²SCAN": 0.06}, {"member": "cell 5, site 147", "r²SCAN": 0.24}, {"member": "cell 6, site 101", "r²SCAN": 0.3}, {"member": "cell 7, site 94", "r²SCAN": 0.17}, {"member": "cell 8, site 99", "r²SCAN": 0.17}]}, {"quantity": "the change from the perfect film in the number of the cell's O other than a hydroxyl's with an initial-state shift of over +0.8 eV at charge +2", "methods_and_checks": ["Plane-wave PAW DFT in VASP 6.6.1, with the potentials In_d, Ga_d_GW, Zn, O and H, at 450 eV, in a periodic amorphous cell of about 72 metal atoms, made self-consistent at the one k-point (¼, ¼, ¼). Each run begins with a rough one in PBEsol, which in a charged cell gives a BRMIX warning, as it starts from neutral atoms. Every run is a single point at a structure that r²SCAN relaxed in our DFT code, in a cell that a learned potential had quenched. A defect's structure is a minimum from a search about one site. It needn't be the lowest there, nor its charge the stable one. The cell has one defect for about 100 O, and a uniform background cancels any charge. Its O are matched to the perfect film's by the least movement, which also names any vacant site, and a distance from the defect is from the nearest of that site and its H. r²SCAN and LAK are meta-GGAs, and HSE06 is a screened hybrid. A shift is a core electron's binding energy, as XPS sees it, less its element's mean in the perfect cell. An initial-state shift has no hole, and is that of the depth of r²SCAN's 1s level, for the metals too. A shift with the hole comes from the cost in total energy of taking an electron from one atom's O 1s, In 3d, Ga 2p or Zn 2p shell and out of the cell, while the valence electrons relax, without spin, and the atoms and the other core electrons are held. That cost less the 1s level's depth is set against its mean over eight O, or two atoms of that metal, drawn at random from the perfect cell, and the difference is added to the initial-state shift. A defect's cell is aligned with the perfect one on the levels of the half of the atoms that lie furthest from the defect. The atoms described are any hydroxyl's O, the nearest metal to any H on metal and, where electrons are trapped, the nearby metal or pair of metals whose spheres gain most s electrons in r²SCAN. Beside an H, those must also match the metals that hold the electrons in our DFT code. If that leaves no O or no metal, the most changed one is added, which is that within 4 Å whose 1s level the defect moves most, up or down. In, Ga and Zn count as bonded to O within 2.65, 2.35 and 2.5 Å, and to H within 2.45, 2.2 and 2.25, and H to O within 1.3. An initial-state shift can have the wrong sign beside a defect: in our first 450 or so defects, r²SCAN's hole added 0.4 to 1.0 eV at a hydroxyl, and took 0.3 to 1.0 eV from a metal with trapped electrons, 0.2 ± 0.1 from a hydride's metal and 0.1 ± 0.2 from an O beside a vacancy. Beside a charged defect that was alone, with no free carriers, the shifts would be roughly 0.2 eV higher for each positive charge and lower for each negative one, which can be 100% of them, and that isn't added. The few drawn atoms leave the zero of the shifts with a hole unsure by about 0.04 eV, or 8% of a shift of 0.5 eV. In five defects' cells, a cutoff of 600 eV or four k-points moved r²SCAN's shifts by at most 0.01 eV, or 2% of their mean size. Between gases, such shifts were within about 5% of those of PySCF with all electrons, though each metal had only two or three gases. No larger cell was tried, and no second code has repeated a film. Against hydroxyls' measured O 1s shifts in eight crystalline hydroxides and oxyhydroxides, r²SCAN's were 14% (0.16 eV) off on average, mostly too small, which passes our bar of 25%. LAK's and HSE06's were 12% off. In amorphous InGaZnO₄, ZnGa₂O₄ and ZnAl₂O₄, seven separations of O 1s from a metal's line, less the same in that metal's own oxide, were 92% (0.23 eV) off in r²SCAN, which misses that bar, though the sources themselves scatter by 0.1 to 0.3 eV. The shifts of metal–metal bonds in GaSe and InSe had the right sign and were 33% too small, but are too few for a test. No shift at a vacancy or a hydride was checked."], "members": [{"member": "cell 1, site 81", "r²SCAN": 3.0}, {"member": "cell 2, site 98", "r²SCAN": 2.0}, {"member": "cell 3, site 95", "note": "Its form leaves a lasting rearrangement of the film.", "r²SCAN": 4.0}, {"member": "cell 4, site 140", "note": "Its form lies over another that a wider search found at its site.", "r²SCAN": 3.0}, {"r²SCAN": 0.0}, {"member": "cell 5, site 147", "r²SCAN": 0.0}, {"member": "cell 6, site 101", "r²SCAN": 1.0}, {"member": "cell 7, site 94", "r²SCAN": 2.0}, {"member": "cell 8, site 99", "r²SCAN": 0.0}]}, {"quantity": "the Ga 2p shift of the nearest metal to an H on metal at charge 0, with the hole, in eV", "methods_and_checks": ["Plane-wave PAW DFT in VASP 6.6.1, with the potentials In_d, Ga_d_GW, Zn, O and H, at 450 eV, in a periodic amorphous cell of about 72 metal atoms, made self-consistent at the one k-point (¼, ¼, ¼). Each run begins with a rough one in PBEsol, which in a charged cell gives a BRMIX warning, as it starts from neutral atoms. Every run is a single point at a structure that r²SCAN relaxed in our DFT code, in a cell that a learned potential had quenched. A defect's structure is a minimum from a search about one site. It needn't be the lowest there, nor its charge the stable one. The cell has one defect for about 100 O, and a uniform background cancels any charge. Its O are matched to the perfect film's by the least movement, which also names any vacant site, and a distance from the defect is from the nearest of that site and its H. r²SCAN and LAK are meta-GGAs, and HSE06 is a screened hybrid. A shift is a core electron's binding energy, as XPS sees it, less its element's mean in the perfect cell. An initial-state shift has no hole, and is that of the depth of r²SCAN's 1s level, for the metals too. A shift with the hole comes from the cost in total energy of taking an electron from one atom's O 1s, In 3d, Ga 2p or Zn 2p shell and out of the cell, while the valence electrons relax, without spin, and the atoms and the other core electrons are held. That cost less the 1s level's depth is set against its mean over eight O, or two atoms of that metal, drawn at random from the perfect cell, and the difference is added to the initial-state shift. A defect's cell is aligned with the perfect one on the levels of the half of the atoms that lie furthest from the defect. The atoms described are any hydroxyl's O, the nearest metal to any H on metal and, where electrons are trapped, the nearby metal or pair of metals whose spheres gain most s electrons in r²SCAN. Beside an H, those must also match the metals that hold the electrons in our DFT code. If that leaves no O or no metal, the most changed one is added, which is that within 4 Å whose 1s level the defect moves most, up or down. In, Ga and Zn count as bonded to O within 2.65, 2.35 and 2.5 Å, and to H within 2.45, 2.2 and 2.25, and H to O within 1.3. An initial-state shift can have the wrong sign beside a defect: in our first 450 or so defects, r²SCAN's hole added 0.4 to 1.0 eV at a hydroxyl, and took 0.3 to 1.0 eV from a metal with trapped electrons, 0.2 ± 0.1 from a hydride's metal and 0.1 ± 0.2 from an O beside a vacancy. Beside a charged defect that was alone, with no free carriers, the shifts would be roughly 0.2 eV higher for each positive charge and lower for each negative one, which can be 100% of them, and that isn't added. The few drawn atoms leave the zero of the shifts with a hole unsure by about 0.04 eV, or 8% of a shift of 0.5 eV. In five defects' cells, a cutoff of 600 eV or four k-points moved r²SCAN's shifts by at most 0.01 eV, or 2% of their mean size. Between gases, such shifts were within about 5% of those of PySCF with all electrons, though each metal had only two or three gases. No larger cell was tried, and no second code has repeated a film. Against hydroxyls' measured O 1s shifts in eight crystalline hydroxides and oxyhydroxides, r²SCAN's were 14% (0.16 eV) off on average, mostly too small, which passes our bar of 25%. LAK's and HSE06's were 12% off. In amorphous InGaZnO₄, ZnGa₂O₄ and ZnAl₂O₄, seven separations of O 1s from a metal's line, less the same in that metal's own oxide, were 92% (0.23 eV) off in r²SCAN, which misses that bar, though the sources themselves scatter by 0.1 to 0.3 eV. The shifts of metal–metal bonds in GaSe and InSe had the right sign and were 33% too small, but are too few for a test. No shift at a vacancy or a hydride was checked."], "members": [{"member": "cell 1, site 81, Ga 23 (4 O and 1 H)", "r²SCAN": -0.35, "LAK": -0.34, "HSE06": -0.35}, {"member": "cell 1, site 81, Ga 60 (4 O and 1 H)", "r²SCAN": -0.48, "LAK": -0.46, "HSE06": -0.51}, {"member": "cell 2, site 98, Ga 62 (4 O and 1 H)", "r²SCAN": -0.63, "LAK": -0.64, "HSE06": -0.68}, {"member": "cell 2, site 98, Ga 66 (4 O and 1 H)", "r²SCAN": -0.44, "LAK": -0.46, "HSE06": -0.48}, {"member": "cell 3, site 95, Ga 22 (4 O and 1 H)", "note": "Its form leaves a lasting rearrangement of the film.", "r²SCAN": -0.65, "LAK": -0.67, "HSE06": -0.7}, {"member": "cell 3, site 95, Ga 30 (4 O and 1 H)", "note": "Its form leaves a lasting rearrangement of the film.", "r²SCAN": -0.26, "LAK": -0.27, "HSE06": -0.28}, {"r²SCAN": 0.27, "LAK": 0.28, "HSE06": 0.29}, {"r²SCAN": 0.19, "LAK": 0.18, "HSE06": 0.17}, {"member": "cell 5, site 147, Ga 43 (3 O and 1 H)", "r²SCAN": -0.47, "LAK": -0.5, "HSE06": -0.51}, {"member": "cell 5, site 147, Ga 62 (4 O and 1 H)", "r²SCAN": -0.2, "LAK": -0.19, "HSE06": -0.19}, {"member": "cell 6, site 101, Ga 24 (3 O and 2 H)", "r²SCAN": -0.45, "LAK": -0.46, "HSE06": -0.46}, {"member": "cell 6, site 101, Ga 34 (3 O and 1 H)", "r²SCAN": -0.85, "LAK": -0.85, "HSE06": -0.9}, {"member": "cell 7, site 94, Ga 16 (4 O and 1 H)", "r²SCAN": -0.23, "LAK": -0.23, "HSE06": -0.26}, {"member": "cell 7, site 94, Ga 40 (4 O and 1 H)", "r²SCAN": 0.26, "LAK": 0.28, "HSE06": 0.26}, {"member": "cell 8, site 99, Ga 41 (4 O and 1 H)", "r²SCAN": -0.18, "LAK": -0.19, "HSE06": -0.17}, {"member": "cell 8, site 99, Ga 58 (3 O and 1 H)", "r²SCAN": 0.12, "LAK": 0.1, "HSE06": 0.1}], "agreement": {"margin": 0.05, "all methods": {"on_each_member's_sign": {"agree": 16, "disagree": 0}, "on_each_pair's_order": {"agree": 108, "disagree": 0, "too_close_to_tell": 12}}, "LAK against r²SCAN": {"on_each_member's_sign": {"agree": 16, "disagree": 0}, "on_each_pair's_order": {"agree": 108, "disagree": 0, "too_close_to_tell": 12}, "mean_difference": -0.00438, "mean_absolute_difference_as_percent_of_the_mean_size": 3.5, "mean_absolute_difference_in_changes_between_members_as_percent_of_their_mean_size": 4.4}, "HSE06 against r²SCAN": {"on_each_member's_sign": {"agree": 16, "disagree": 0}, "on_each_pair's_order": {"agree": 108, "disagree": 0, "too_close_to_tell": 12}, "mean_difference": -0.02, "mean_absolute_difference_as_percent_of_the_mean_size": 6.6, "mean_absolute_difference_in_changes_between_members_as_percent_of_their_mean_size": 6.9}}}, {"quantity": "the Ga 2p shift of the nearest metal to an H on metal at charge +2, with the hole, in eV", "methods_and_checks": ["Plane-wave PAW DFT in VASP 6.6.1, with the potentials In_d, Ga_d_GW, Zn, O and H, at 450 eV, in a periodic amorphous cell of about 72 metal atoms, made self-consistent at the one k-point (¼, ¼, ¼). Each run begins with a rough one in PBEsol, which in a charged cell gives a BRMIX warning, as it starts from neutral atoms. Every run is a single point at a structure that r²SCAN relaxed in our DFT code, in a cell that a learned potential had quenched. A defect's structure is a minimum from a search about one site. It needn't be the lowest there, nor its charge the stable one. The cell has one defect for about 100 O, and a uniform background cancels any charge. Its O are matched to the perfect film's by the least movement, which also names any vacant site, and a distance from the defect is from the nearest of that site and its H. r²SCAN and LAK are meta-GGAs, and HSE06 is a screened hybrid. A shift is a core electron's binding energy, as XPS sees it, less its element's mean in the perfect cell. An initial-state shift has no hole, and is that of the depth of r²SCAN's 1s level, for the metals too. A shift with the hole comes from the cost in total energy of taking an electron from one atom's O 1s, In 3d, Ga 2p or Zn 2p shell and out of the cell, while the valence electrons relax, without spin, and the atoms and the other core electrons are held. That cost less the 1s level's depth is set against its mean over eight O, or two atoms of that metal, drawn at random from the perfect cell, and the difference is added to the initial-state shift. A defect's cell is aligned with the perfect one on the levels of the half of the atoms that lie furthest from the defect. The atoms described are any hydroxyl's O, the nearest metal to any H on metal and, where electrons are trapped, the nearby metal or pair of metals whose spheres gain most s electrons in r²SCAN. Beside an H, those must also match the metals that hold the electrons in our DFT code. If that leaves no O or no metal, the most changed one is added, which is that within 4 Å whose 1s level the defect moves most, up or down. In, Ga and Zn count as bonded to O within 2.65, 2.35 and 2.5 Å, and to H within 2.45, 2.2 and 2.25, and H to O within 1.3. An initial-state shift can have the wrong sign beside a defect: in our first 450 or so defects, r²SCAN's hole added 0.4 to 1.0 eV at a hydroxyl, and took 0.3 to 1.0 eV from a metal with trapped electrons, 0.2 ± 0.1 from a hydride's metal and 0.1 ± 0.2 from an O beside a vacancy. Beside a charged defect that was alone, with no free carriers, the shifts would be roughly 0.2 eV higher for each positive charge and lower for each negative one, which can be 100% of them, and that isn't added. The few drawn atoms leave the zero of the shifts with a hole unsure by about 0.04 eV, or 8% of a shift of 0.5 eV. In five defects' cells, a cutoff of 600 eV or four k-points moved r²SCAN's shifts by at most 0.01 eV, or 2% of their mean size. Between gases, such shifts were within about 5% of those of PySCF with all electrons, though each metal had only two or three gases. No larger cell was tried, and no second code has repeated a film. Against hydroxyls' measured O 1s shifts in eight crystalline hydroxides and oxyhydroxides, r²SCAN's were 14% (0.16 eV) off on average, mostly too small, which passes our bar of 25%. LAK's and HSE06's were 12% off. In amorphous InGaZnO₄, ZnGa₂O₄ and ZnAl₂O₄, seven separations of O 1s from a metal's line, less the same in that metal's own oxide, were 92% (0.23 eV) off in r²SCAN, which misses that bar, though the sources themselves scatter by 0.1 to 0.3 eV. The shifts of metal–metal bonds in GaSe and InSe had the right sign and were 33% too small, but are too few for a test. No shift at a vacancy or a hydride was checked."], "members": [{"member": "cell 1, site 81, Ga 45 (3 O and 1 H)", "r²SCAN": 0.49, "LAK": 0.51, "HSE06": 0.52}, {"member": "cell 2, site 98, Ga 62 (4 O and 1 H)", "r²SCAN": -0.09, "LAK": -0.09, "HSE06": -0.12}, {"member": "cell 3, site 95, Ga 30 (4 O and 1 H)", "note": "Its form leaves a lasting rearrangement of the film.", "r²SCAN": 0.15, "LAK": 0.16, "HSE06": 0.15}, {"note": "Its form lies over another that a wider search found at its site.", "r²SCAN": 0.39, "LAK": 0.4, "HSE06": 0.41}, {"r²SCAN": 0.07, "LAK": 0.08, "HSE06": 0.06}, {"member": "cell 5, site 147, Ga 43 (3 O and 1 H)", "r²SCAN": -0.03, "LAK": -0.04, "HSE06": -0.03}, {"member": "cell 6, site 101, Ga 34 (3 O and 1 H)", "r²SCAN": 0.56, "LAK": 0.59, "HSE06": 0.58}, {"member": "cell 7, site 94, Ga 37 (4 O and 1 H)", "r²SCAN": 0.19, "LAK": 0.21, "HSE06": 0.17}, {"member": "cell 8, site 99, Ga 26 (4 O and 1 H)", "r²SCAN": 0.34, "LAK": 0.35, "HSE06": 0.37}], "agreement": {"margin": 0.05, "all methods": {"on_each_member's_sign": {"agree": 8, "disagree": 0, "too_close_to_tell": 1}, "on_each_pair's_order": {"agree": 33, "disagree": 0, "too_close_to_tell": 3}}, "LAK against r²SCAN": {"on_each_member's_sign": {"agree": 8, "disagree": 0, "too_close_to_tell": 1}, "on_each_pair's_order": {"agree": 33, "disagree": 0, "too_close_to_tell": 3}, "mean_difference": 0.0111, "mean_absolute_difference_as_percent_of_the_mean_size": 5.2, "mean_absolute_difference_in_changes_between_members_as_percent_of_their_mean_size": 4.8}, "HSE06 against r²SCAN": {"on_each_member's_sign": {"agree": 8, "disagree": 0, "too_close_to_tell": 1}, "on_each_pair's_order": {"agree": 34, "disagree": 0, "too_close_to_tell": 2}, "mean_difference": 0.00444, "mean_absolute_difference_as_percent_of_the_mean_size": 6.9, "mean_absolute_difference_in_changes_between_members_as_percent_of_their_mean_size": 9.4}}}, {"quantity": "the O 1s shift of a hydroxyl's O at charge +2, with the hole, in eV", "methods_and_checks": ["Plane-wave PAW DFT in VASP 6.6.1, with the potentials In_d, Ga_d_GW, Zn, O and H, at 450 eV, in a periodic amorphous cell of about 72 metal atoms, made self-consistent at the one k-point (¼, ¼, ¼). Each run begins with a rough one in PBEsol, which in a charged cell gives a BRMIX warning, as it starts from neutral atoms. Every run is a single point at a structure that r²SCAN relaxed in our DFT code, in a cell that a learned potential had quenched. A defect's structure is a minimum from a search about one site. It needn't be the lowest there, nor its charge the stable one. The cell has one defect for about 100 O, and a uniform background cancels any charge. Its O are matched to the perfect film's by the least movement, which also names any vacant site, and a distance from the defect is from the nearest of that site and its H. r²SCAN and LAK are meta-GGAs, and HSE06 is a screened hybrid. A shift is a core electron's binding energy, as XPS sees it, less its element's mean in the perfect cell. An initial-state shift has no hole, and is that of the depth of r²SCAN's 1s level, for the metals too. A shift with the hole comes from the cost in total energy of taking an electron from one atom's O 1s, In 3d, Ga 2p or Zn 2p shell and out of the cell, while the valence electrons relax, without spin, and the atoms and the other core electrons are held. That cost less the 1s level's depth is set against its mean over eight O, or two atoms of that metal, drawn at random from the perfect cell, and the difference is added to the initial-state shift. A defect's cell is aligned with the perfect one on the levels of the half of the atoms that lie furthest from the defect. The atoms described are any hydroxyl's O, the nearest metal to any H on metal and, where electrons are trapped, the nearby metal or pair of metals whose spheres gain most s electrons in r²SCAN. Beside an H, those must also match the metals that hold the electrons in our DFT code. If that leaves no O or no metal, the most changed one is added, which is that within 4 Å whose 1s level the defect moves most, up or down. In, Ga and Zn count as bonded to O within 2.65, 2.35 and 2.5 Å, and to H within 2.45, 2.2 and 2.25, and H to O within 1.3. An initial-state shift can have the wrong sign beside a defect: in our first 450 or so defects, r²SCAN's hole added 0.4 to 1.0 eV at a hydroxyl, and took 0.3 to 1.0 eV from a metal with trapped electrons, 0.2 ± 0.1 from a hydride's metal and 0.1 ± 0.2 from an O beside a vacancy. Beside a charged defect that was alone, with no free carriers, the shifts would be roughly 0.2 eV higher for each positive charge and lower for each negative one, which can be 100% of them, and that isn't added. The few drawn atoms leave the zero of the shifts with a hole unsure by about 0.04 eV, or 8% of a shift of 0.5 eV. In five defects' cells, a cutoff of 600 eV or four k-points moved r²SCAN's shifts by at most 0.01 eV, or 2% of their mean size. Between gases, such shifts were within about 5% of those of PySCF with all electrons, though each metal had only two or three gases. No larger cell was tried, and no second code has repeated a film. Against hydroxyls' measured O 1s shifts in eight crystalline hydroxides and oxyhydroxides, r²SCAN's were 14% (0.16 eV) off on average, mostly too small, which passes our bar of 25%. LAK's and HSE06's were 12% off. In amorphous InGaZnO₄, ZnGa₂O₄ and ZnAl₂O₄, seven separations of O 1s from a metal's line, less the same in that metal's own oxide, were 92% (0.23 eV) off in r²SCAN, which misses that bar, though the sources themselves scatter by 0.1 to 0.3 eV. The shifts of metal–metal bonds in GaSe and InSe had the right sign and were 33% too small, but are too few for a test. No shift at a vacancy or a hydride was checked."], "members": [{"member": "cell 1, site 81, O 104 (Ga2)", "r²SCAN": 1.92, "LAK": 2.08, "HSE06": 1.95}, {"member": "cell 2, site 98, O 77 (Ga2)", "r²SCAN": 0.77, "LAK": 0.91, "HSE06": 0.77}, {"member": "cell 3, site 95, O 114 (Ga2)", "note": "Its form leaves a lasting rearrangement of the film.", "r²SCAN": 0.94, "LAK": 1.05, "HSE06": 0.96}, {"note": "Its form lies over another that a wider search found at its site.", "r²SCAN": 1.95, "LAK": 2.09, "HSE06": 1.97}, {"member": "cell 5, site 147, O 72 (Ga2)", "r²SCAN": 1.5, "LAK": 1.6, "HSE06": 1.54}, {"member": "cell 6, site 101, O 121 (Ga2)", "r²SCAN": 1.52, "LAK": 1.62, "HSE06": 1.55}, {"member": "cell 7, site 94, O 163 (In2Ga)", "r²SCAN": 1.37, "LAK": 1.5, "HSE06": 1.38}, {"member": "cell 8, site 99, O 120 (InGa)", "r²SCAN": 1.16, "LAK": 1.3, "HSE06": 1.17}]}, {"quantity": "the O 1s shift of the most changed O within 4 Å at charge 0, with the hole, in eV", "methods_and_checks": ["Plane-wave PAW DFT in VASP 6.6.1, with the potentials In_d, Ga_d_GW, Zn, O and H, at 450 eV, in a periodic amorphous cell of about 72 metal atoms, made self-consistent at the one k-point (¼, ¼, ¼). Each run begins with a rough one in PBEsol, which in a charged cell gives a BRMIX warning, as it starts from neutral atoms. Every run is a single point at a structure that r²SCAN relaxed in our DFT code, in a cell that a learned potential had quenched. A defect's structure is a minimum from a search about one site. It needn't be the lowest there, nor its charge the stable one. The cell has one defect for about 100 O, and a uniform background cancels any charge. Its O are matched to the perfect film's by the least movement, which also names any vacant site, and a distance from the defect is from the nearest of that site and its H. r²SCAN and LAK are meta-GGAs, and HSE06 is a screened hybrid. A shift is a core electron's binding energy, as XPS sees it, less its element's mean in the perfect cell. An initial-state shift has no hole, and is that of the depth of r²SCAN's 1s level, for the metals too. A shift with the hole comes from the cost in total energy of taking an electron from one atom's O 1s, In 3d, Ga 2p or Zn 2p shell and out of the cell, while the valence electrons relax, without spin, and the atoms and the other core electrons are held. That cost less the 1s level's depth is set against its mean over eight O, or two atoms of that metal, drawn at random from the perfect cell, and the difference is added to the initial-state shift. A defect's cell is aligned with the perfect one on the levels of the half of the atoms that lie furthest from the defect. The atoms described are any hydroxyl's O, the nearest metal to any H on metal and, where electrons are trapped, the nearby metal or pair of metals whose spheres gain most s electrons in r²SCAN. Beside an H, those must also match the metals that hold the electrons in our DFT code. If that leaves no O or no metal, the most changed one is added, which is that within 4 Å whose 1s level the defect moves most, up or down. In, Ga and Zn count as bonded to O within 2.65, 2.35 and 2.5 Å, and to H within 2.45, 2.2 and 2.25, and H to O within 1.3. An initial-state shift can have the wrong sign beside a defect: in our first 450 or so defects, r²SCAN's hole added 0.4 to 1.0 eV at a hydroxyl, and took 0.3 to 1.0 eV from a metal with trapped electrons, 0.2 ± 0.1 from a hydride's metal and 0.1 ± 0.2 from an O beside a vacancy. Beside a charged defect that was alone, with no free carriers, the shifts would be roughly 0.2 eV higher for each positive charge and lower for each negative one, which can be 100% of them, and that isn't added. The few drawn atoms leave the zero of the shifts with a hole unsure by about 0.04 eV, or 8% of a shift of 0.5 eV. In five defects' cells, a cutoff of 600 eV or four k-points moved r²SCAN's shifts by at most 0.01 eV, or 2% of their mean size. Between gases, such shifts were within about 5% of those of PySCF with all electrons, though each metal had only two or three gases. No larger cell was tried, and no second code has repeated a film. Against hydroxyls' measured O 1s shifts in eight crystalline hydroxides and oxyhydroxides, r²SCAN's were 14% (0.16 eV) off on average, mostly too small, which passes our bar of 25%. LAK's and HSE06's were 12% off. In amorphous InGaZnO₄, ZnGa₂O₄ and ZnAl₂O₄, seven separations of O 1s from a metal's line, less the same in that metal's own oxide, were 92% (0.23 eV) off in r²SCAN, which misses that bar, though the sources themselves scatter by 0.1 to 0.3 eV. The shifts of metal–metal bonds in GaSe and InSe had the right sign and were 33% too small, but are too few for a test. No shift at a vacancy or a hydride was checked."], "members": [{"member": "cell 1, site 81, O 177 (In2Ga2)", "r²SCAN": -0.57, "LAK": -0.6, "HSE06": -0.59}, {"member": "cell 2, site 98, O 118 (InGa2)", "r²SCAN": -0.45, "LAK": -0.44, "HSE06": -0.45}, {"member": "cell 3, site 95, O 114 (Ga3)", "note": "Its form leaves a lasting rearrangement of the film.", "r²SCAN": -0.29, "LAK": -0.3, "HSE06": -0.29}, {"r²SCAN": 0.56, "LAK": 0.58, "HSE06": 0.57}, {"member": "cell 5, site 147, O 93 (InGa2)", "r²SCAN": -0.41, "LAK": -0.42, "HSE06": -0.41}, {"member": "cell 6, site 101, O 75 (Ga3)", "r²SCAN": -0.68, "LAK": -0.71, "HSE06": -0.71}, {"member": "cell 7, site 94, O 177 (InGa3)", "r²SCAN": 0.34, "LAK": 0.33, "HSE06": 0.36}, {"member": "cell 8, site 99, O 136 (InGa3)", "r²SCAN": -0.38, "LAK": -0.42, "HSE06": -0.37}], "agreement": {"margin": 0.05, "all methods": {"on_each_member's_sign": {"agree": 8, "disagree": 0}, "on_each_pair's_order": {"agree": 25, "disagree": 0, "too_close_to_tell": 3}}, "LAK against r²SCAN": {"on_each_member's_sign": {"agree": 8, "disagree": 0}, "on_each_pair's_order": {"agree": 25, "disagree": 0, "too_close_to_tell": 3}, "mean_difference": -0.0125, "mean_absolute_difference_as_percent_of_the_mean_size": 4.3, "mean_absolute_difference_in_changes_between_members_as_percent_of_their_mean_size": 4.9}, "HSE06 against r²SCAN": {"on_each_member's_sign": {"agree": 8, "disagree": 0}, "on_each_pair's_order": {"agree": 26, "disagree": 0, "too_close_to_tell": 2}, "mean_difference": -0.00125, "mean_absolute_difference_as_percent_of_the_mean_size": 2.4, "mean_absolute_difference_in_changes_between_members_as_percent_of_their_mean_size": 3.9}}}]}